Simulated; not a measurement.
{"formula": "Fr2CeAgBr6", "space_group": "Fm-3m", "property": "band gap", "method": {"name": "HSE06, without phonons or spin–orbit coupling", "program": "dft", "known_error": "We have no test on such magnets, and in our tests on 44 magnetic insulators of 3d metals HSE06 missed the measured gap by 0.7 eV on average."}, "notes": ["The least direct gap is taken within one spin.", "Spin–orbit coupling, which is left out, splits a partly filled f shell, and may change this gap markedly.", "The remaining notes are on the crystal's structure and ground state.", "Nearly all the compounds of Fr from which the hull is built are copies of like elements' compounds, so a missing competing phase is likelier than usual.", "r²SCAN+U can choose the wrong magnetic order, or give one to a crystal that really has none."], "caution": "The crystal's structure or ground state is in some doubt; see the notes after the results.", "structure": {"cell": {"a": 11.503}, "sites": [["Fr", "8c", 0.25, 0.25, 0.25], ["Ag", "4a", 0, 0, 0], ["Ce", "4b", 0.5, 0.5, 0.5], ["Br", "24e", 0.248, 0, 0]], "relaxed_in": "r²SCAN+U (U = 1 eV on Ce)", "starting_structure": "a guess, made by putting other elements into another crystal's structure, with its cell estimated from like compounds, by learned potentials and a fit to DFT's volumes"}, "values": {"band_gap_eV": 4.56, "gap_type": "between opposite spins", "valence_top_at": "L", "conduction_bottom_at": "Γ", "least_direct_gap_eV": 4.62, "least_direct_gap_at": "Γ", "band_gap_with_spin_orbit_eV": null, "sizes_of_the_largest_moments_within_atomic_spheres_μB": {"Ce": 0.99}}, "ground_state": {"method": "r²SCAN+U", "program": "dft", "energy_above_hull_meV_per_atom": 0, "band_gap_eV": 2.06, "band_gap_with_spin_orbit_eV": 2.02, "magnetic_order": "ferromagnetic", "kind_of_order_is_decided_in_this_method": false}, "notes_on_the_results": {"notes": ["The valence top is in the minority spin, and the conduction bottom in the other.", "HSE06 with spin–orbit coupling isn't set up here for magnets. The change that the coupling makes in r²SCAN+U would leave a gap of 4.52 eV, but what it does to this partly filled shell there needn't hold in HSE06.", "The remaining notes are on the crystal's structure and ground state.", "The magnetic order is undecided, since the lowest states are too close to rank with confidence. The spins lie 8.1 Å or more apart and hardly couple, so they would be paramagnetic at all but the lowest temperatures."]}, "run_times": {"this_property": ["HSE06 single point with band energies (10 atoms, 3×3×3 k-mesh, bands at 3 k-points, spin-polarised): 2.9 min on 32 vCPUs (Intel Xeon)."]}}